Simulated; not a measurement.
{"formula": "SrH2", "space_group": "P6_3/mmc", "property": "spin–orbit splittings at the band edges", "method": {"name": "r²SCAN with spin–orbit coupling", "program": "dft", "known_error": "In our tests on 11 semiconductors with no atom heavier than tellurium, r²SCAN's split-off energies were typically 5% under the measured ones (in Carrier and Wei, arXiv:cond-mat/0403409), while its gaps are usually too narrow, and its spin splittings have had only one test against measurement (Sakano et al., arXiv:1205.3005)."}, "notes": ["The bands, and so the gap, were made self-consistent with spin–orbit coupling, with no atom moved.", "The crystal has an inversion, which with time reversal keeps every level twofold, so no band's spins are split.", "The remaining notes are on the crystal's structure and ground state.", "A real form can lie above another if it is made at high pressure or temperature. DFT can also misrank two forms, as r²SCAN puts rutile above anatase, and hcp Co above bcc.", "The gap in r²SCAN is typically 20 to 30% too narrow, by our tests."], "values": {"r²SCAN_gap_without_the_coupling_eV": 1.82, "r²SCAN_gap_with_the_coupling_eV": 1.81, "valence_top_at": "Γ", "conduction_bottom_at": "H", "valence_spin_splitting_meV": 0, "valence_spin_splitting_coefficient_α_eV_Å": 0, "conduction_spin_splitting_meV": 0, "conduction_spin_splitting_coefficient_α_eV_Å": 0}, "structure": {"cell": {"a": 4.107, "c": 5.698}, "sites": [["Sr", "2c", "1/3", "2/3", 0.25], ["H", "2a", 0, 0, 0], ["H", "2d", "1/3", "2/3", 0.75]], "relaxed_in": "r²SCAN", "starting_structure": "a calculated one from the Materials Project"}, "ground_state": {"method": "r²SCAN", "program": "dft", "energy_above_hull_meV_per_atom": 45, "magnetic_order": "none"}, "notes_on_the_results": {"notes": ["Without the coupling, neither edge is a threefold level that lies clear of the other bands, so no split-off energy is given.", "The remaining notes are on the crystal's structure and ground state.", "The crystal's relaxation began in space group Cmcm with 6 atoms in the primitive cell, and ended within 0.03 Å of the higher symmetry of space group P6_3/mmc.", "The crystal lies 45 meV per atom above another structure of this formula, a measured one (COD 4030810) in space group Pnma."]}, "run_times": {"this_property": ["r²SCAN+SOC single point with band energies (6 atoms, 96 k-points, with a search for the band edges over many further k-points): 5 s on 16 vCPUs (AMD EPYC)."]}}